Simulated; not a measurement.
{"formula": "SrRh2Ge2", "space_group": "I4/mmm", "property": "electric field gradients and quadrupole couplings", "method": {"name": "r²SCAN", "program": "dft", "known_error": "In our tests on 74 crystals, 83 quadrupole couplings of various elements lay typically 10% from the measured ones, and within 25% four times in five, though small ones can be far off."}, "notes": ["The gradients are for atoms at rest. Vzz is the tensor's principal value of largest size. A coupling is the size of eQVzz/h, for the isotope's tabulated quadrupole moment Q (Stone, IAEA, INDC(NDS)-0833, 2021)."], "caution": "Some of these results are doubtful; see the notes after them.", "structure": {"cell": {"a": 4.19, "c": 10.864}, "sites": [["Sr", "2a", 0, 0, 0], ["Rh", "4d", 0, 0.5, 0.25], ["Ge", "4e", 0, 0, 0.3664]], "relaxed_in": "r²SCAN", "starting_structure": "a calculated one from the Materials Project"}, "values": {"sites": {"Sr": {"Vzz_1e21_V_per_m2": -5.18, "asymmetry": 0.0, "isotope": "87Sr", "quadrupole_coupling_size_MHz": 38.2, "highest_NQR_line_MHz": 6.36}, "Rh": {"Vzz_1e21_V_per_m2": -0.8, "asymmetry": 0.0}, "Ge": {"Vzz_1e21_V_per_m2": 5.73, "asymmetry": 0.0, "Vzz_axis": "along c", "isotope": "73Ge", "quadrupole_coupling_size_MHz": 27.2, "highest_NQR_line_MHz": 4.53}}}, "ground_state": {"method": "r²SCAN", "program": "dft", "energy_above_hull_meV_per_atom": 0, "magnetic_order": "none"}, "notes_on_the_results": {"notes": ["By Löwdin's projections, Ge's p orbital along the axis of Vzz holds 0.88 electrons, and the two across it 0.97 each on average. These counts move charge from anions to cations, so they compare only between sites with like neighbours, and to about 0.03 electron. So small an imbalance says little about the gradient.", "At Sr and Rh, a coarser mesh of k-points may change the gradient by up to a quarter, or by 0.04 × 10²¹ V/m² where it is small."]}, "run_times": {"this_property": ["r²SCAN single point with electric field gradients, 2 runs (5 atoms): 14 s (1,944 k-points) and 16 s (4,000 k-points) on 4 vCPUs.", "r²SCAN single point (5 atoms, 864 k-points): 8 s on 4 vCPUs (AMD EPYC).", "Together these used 2.5 vCPU-minutes."]}}